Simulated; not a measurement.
{"formula": "MnGe2Se4", "space_group": "R-3m", "property": "one free layer's structure and bands, and the energy to peel it off the crystal", "method": {"name": "r²SCAN+rVV10", "program": "dft", "known_error": "Layers with moments or a Hubbard U are all but untested against measurement, and in our tests of r²SCAN+rVV10 on others its exfoliation energies lay within the wide scatter of measurements for three crystals and 35% under the one measurement for a fourth, and of gapless layers only graphene has been compared, whose work function it put 0.3 eV too low."}, "notes": ["The layer's values leave out spin–orbit coupling.", "The free layer keeps the order of spins that it has within the crystal, and no other was tried.", "r²SCAN can give a metal moments that the real one lacks, so the layer's may be false, and so may the bands that it has with them.", "The crystal's spins or orbitals distort it. The bulk structure given here averages that out, but the layer keeps it, and its strain and contacts are counted from the distorted crystal.", "The shortest contact between the crystal's layers is Se–Se.", "The layer was relaxed with about 14 Å of vacuum between its images, keeping its symmetry, and wasn't tested for distortions or unstable vibrations. Its cell is converged to about 0.3% by its stress, with any steps made between relaxations in fixed cells.", "The space group and the ground state are the bulk crystal's, as are the sizes of the errors in the later notes, though their warnings about the method hold for the layer too.", "The remaining notes are on the crystal's structure and ground state.", "Without a U, r²SCAN+rVV10 can turn an insulating sulfide or selenide with moments into a metal, as r²SCAN did GaV₄S₈ in our tests, though most such metals had no gap in HSE06 either.", "r²SCAN+rVV10 can give a metal moments that are too large, or that the real one lacks, and can choose the wrong order."], "caution": "The crystal's structure or ground state is in some doubt; see the notes after the results.", "structure": {"free_layer": {"layer_group_in_its_standard_setting": "p2_1/m11", "cell": {"a": 3.72, "b": 12.834, "gamma": 90.0}, "columns": ["element", "x", "y", "height_Å", "moment_within_its_sphere_μB"], "atoms": [["Mn", 0.25, 0.3725, -0.003, 3.85], ["Mn", 0.25, 0.8725, -0.003, -3.85], ["Mn", 0.75, 0.1275, 0.003, -3.85], ["Mn", 0.75, 0.6275, 0.003, 3.85], ["Ge", 0.25, 0.2045, -3.462, 0.0], ["Ge", 0.25, 0.7045, -3.462, 0.0], ["Ge", 0.75, 0.4567, -3.453, -0.03], ["Ge", 0.75, 0.9567, -3.453, 0.03], ["Ge", 0.25, 0.0433, 3.453, 0.03], ["Ge", 0.25, 0.5433, 3.453, -0.03], ["Ge", 0.75, 0.2955, 3.462, 0.0], ["Ge", 0.75, 0.7955, 3.462, 0.0], ["Se", 0.75, 0.1226, -4.848, -0.04], ["Se", 0.75, 0.6226, -4.848, 0.04], ["Se", 0.25, 0.3719, -4.818, -0.02], ["Se", 0.25, 0.8719, -4.818, 0.02], ["Se", 0.75, 0.2909, -1.452, -0.02], ["Se", 0.75, 0.7909, -1.452, 0.02], ["Se", 0.25, 0.0405, -1.41, 0.13], ["Se", 0.25, 0.5405, -1.41, -0.13], ["Se", 0.75, 0.4595, 1.41, -0.13], ["Se", 0.75, 0.9595, 1.41, 0.13], ["Se", 0.25, 0.2091, 1.452, 0.02], ["Se", 0.25, 0.7091, 1.452, -0.02], ["Se", 0.75, 0.1281, 4.818, 0.02], ["Se", 0.75, 0.6281, 4.818, -0.02], ["Se", 0.25, 0.3774, 4.848, 0.04], ["Se", 0.25, 0.8774, 4.848, -0.04]], "relaxed_in": "r²SCAN+rVV10"}, "bulk_crystal": {"cell": {"a": 3.712, "c": 38.363}, "sites": [["Mn", "3a", 0, 0, 0], ["Ge", "6c", 0, 0, 0.2432], ["Se", "6c", 0, 0, 0.1261], ["Se", "6c", 0, 0, 0.3706]], "relaxed_in": "r²SCAN+rVV10", "starting_structure": "a calculated one from the Alexandria database"}}, "values": {"exfoliation_energy_meV_per_Å2": 21.1, "exfoliation_energy_meV_per_atom": 36, "layer_band_gap_eV": 0.0, "layer_states_at_fermi_level_per_eV_per_atom": 0.24, "layer_work_function_eV": 5.18, "layer_magnetic_order": "antiferromagnetic", "layer_thickness_between_outermost_nuclei_Å": 9.7, "layer_strain_when_freed_percent": 0.0, "layer_spacing_in_the_crystal_Å": 12.79, "shortest_contact_between_layers_Å": 3.77}, "ground_state": {"method": "r²SCAN+rVV10", "program": "dft", "energy_above_hull_meV_per_atom": 32, "magnetic_order": "antiferromagnetic"}, "notes_on_the_results": {"notes": ["The cell given is the layer's magnetic one, with 2 times the area of its chemical cell.", "The remaining notes are on the crystal's structure and ground state.", "A non-collinear magnetic order, of which none was calculated, is likely to be lower.", "In its magnetic order, a distortion strains the crystal by up to 0.5% and shifts atoms by up to 0.03 Å, which is averaged out in the structure that is given."]}, "run_times": {"this_property": ["r²SCAN+rVV10 single point, 9 runs (28 atoms, spin-polarised): from 39 s (75 k-points, cell with vacuum) to 4.9 min (450 k-points) on 16 vCPUs (AMD EPYC), summing to 26 min.", "r²SCAN+rVV10 relaxation in a fixed cell, 3 runs (28 atoms, 75 k-points, spin-polarised, cell with vacuum): from 64 s (4 steps) to 2.1 min (5 steps) on 16 vCPUs (AMD EPYC), summing to 4.3 min.", "r²SCAN+rVV10 single point with band energies (28 atoms, 75 k-points, bands at 75 k-points, spin-polarised, cell with vacuum): 2.2 min on 16 vCPUs (AMD EPYC).", "Together these used 8.5 vCPU-hours."]}}